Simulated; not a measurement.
{"formula": "Ca4In3Sn", "space_group": "P4/mmm", "property": "electric field gradients and quadrupole couplings", "method": {"name": "r²SCAN", "program": "dft", "known_error": "In our tests on 74 crystals, 83 quadrupole couplings of various elements lay typically 10% from the measured ones, and within 25% four times in five, though small ones can be far off."}, "notes": ["The gradients are for atoms at rest. Vzz is the tensor's principal value of largest size. A coupling is the size of eQVzz/h, for the isotope's tabulated quadrupole moment Q (Stone, IAEA, INDC(NDS)-0833, 2021). A site's number counts its element's sites in the structure's order.", "Spin–orbit coupling is left out, which can move the gradients at and beside In and Sn. In our tests it moved some heavy elements' by next to nothing, and Bi's in Bi₂Se₃ by over half."], "caution": "Some of these results are doubtful; see the notes after them.", "structure": {"cell": {"a": 3.851, "c": 15.265}, "sites": [["Ca", "2g", 0, 0, 0.125], ["Ca", "2g", 0, 0, 0.3763], ["In", "1c", 0.5, 0.5, 0], ["In", "2h", 0.5, 0.5, 0.2478], ["Sn", "1d", 0.5, 0.5, 0.5]], "relaxed_in": "r²SCAN", "starting_structure": "a calculated one from the Alexandria database"}, "values": {"sites": {"Ca1": {"Vzz_1e21_V_per_m2": 0.12, "asymmetry": 0.0, "isotope": "43Ca", "quadrupole_coupling_size_MHz": 0.12, "highest_NQR_line_MHz": 0.026}, "Ca2": {"Vzz_1e21_V_per_m2": -0.13, "asymmetry": 0.0, "isotope": "43Ca", "quadrupole_coupling_size_MHz": 0.132, "highest_NQR_line_MHz": 0.028}, "In1": {"Vzz_1e21_V_per_m2": -0.7, "asymmetry": 0.0, "Vzz_axis": "along c", "isotope": "115In", "quadrupole_coupling_size_MHz": 13.1, "highest_NQR_line_MHz": 2.19}, "In2": {"Vzz_1e21_V_per_m2": 2.64, "asymmetry": 0.0, "Vzz_axis": "along c", "isotope": "115In", "quadrupole_coupling_size_MHz": 49.2, "highest_NQR_line_MHz": 8.2}, "Sn": {"Vzz_1e21_V_per_m2": -3.06, "asymmetry": 0.0}}}, "ground_state": {"method": "r²SCAN", "program": "dft", "energy_above_hull_meV_per_atom": 58, "magnetic_order": "none"}, "notes_on_the_results": {"notes": ["At In1, a coarser mesh of k-points changes the gradient by 13%.", "By Löwdin's projections, In1's p orbital along the axis of Vzz holds 0.79 electrons, and the two across it 0.79 each on average; In2's p orbital along the axis of Vzz holds 0.75 electrons, and the two across it 0.79 each on average. These counts move charge from anions to cations, so they compare only between sites with like neighbours, and to about 0.03 electron. In our tests an imbalance of under 0.2 electron followed the gradient poorly.", "At Ca1, Ca2 and Sn, a coarser mesh of k-points may change the gradient by up to a quarter, or by 0.04 × 10²¹ V/m² where it is small."]}, "run_times": {"this_property": ["r²SCAN single point with electric field gradients (8 atoms, 1,800 k-points): 10 s on 16 vCPUs (AMD EPYC).", "r²SCAN single point with electric field gradients (8 atoms, 864 k-points): 22 s on 4 vCPUs (AMD EPYC).", "r²SCAN single point (8 atoms, 392 k-points): 21 s on 4 vCPUs (AMD EPYC).", "Together these used 5.5 vCPU-minutes."]}}